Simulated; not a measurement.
{"formula": "K2AcReN4", "space_group": "I-4", "property": "effective masses", "method": {"name": "r²SCAN without spin–orbit coupling or phonons, as the bare bands' conductivity masses, averaged over each edge's carriers at 300 K", "program": "The DFT code and BoltzTraP2 26.3.1", "known_error": "In our tests against HSE06 with spin–orbit coupling, r²SCAN's mean masses were 8% off for the electrons of 12 semiconductors and 13% off for the holes of nine, which were mostly too light."}, "notes": ["A carrier's mass is the harmonic mean over directions.", "The distance to the next band is the least at one k-point, among the states within 0.1 eV of the edge.", "Spin–orbit coupling on its heavy atoms can change the masses markedly.", "Coordinates of k are in the reciprocal axes of the conventional cell.", "The remaining notes are on the crystal's structure and ground state.", "The gap in r²SCAN is typically 20 to 30% too narrow, by our tests."], "values": {"electron_mass_mₑ": 0.86, "electron_masses_by_direction_mₑ": {"in the ab plane": 0.73, "along c": 1.4}, "electron_density_of_states_mass_mₑ": 0.88, "effective_density_of_conduction_states_at_300_K_per_cm3": 2.1e+19, "conduction_bottom_at": "Γ", "distance_to_the_next_conduction_band_eV": 1.1, "hole_mass_mₑ": 2.9, "hole_masses_by_direction_mₑ": {"in the ab plane": 2.4, "along c": 5.8}, "hole_density_of_states_mass_mₑ": 8.3, "effective_density_of_valence_states_at_300_K_per_cm3": 6e+20, "valence_top_at": "near k = (0.2, 0.66, 0)", "distance_to_the_next_valence_band_eV": 0.0}, "structure": {"cell": {"a": 6.264, "c": 8.496}, "sites": [["K", "2a", 0, 0, 0], ["K", "2c", 0, 0.5, 0.25], ["Ac", "2b", 0, 0, 0.5], ["Re", "2d", 0, 0.5, 0.75], ["N", "8g", 0.1538, 0.3122, 0.6323]], "relaxed_in": "r²SCAN", "starting_structure": "a calculated one from the Alexandria database"}, "ground_state": {"method": "r²SCAN", "program": "dft", "energy_above_hull_meV_per_atom": 26, "magnetic_order": "none"}, "run_times": {"this_property": ["r²SCAN single point with band energies (8 atoms, 4×4×4 k-mesh, bands at 52 k-points): 27 s on 4 vCPUs (Intel Xeon).", "r²SCAN single point with band energies, 4 runs (8 atoms, 4×4×4 k-mesh): from 9 s (bands at 261 k-points) to 28 s (bands at 320 k-points) on 16 vCPUs, summing to 65 s.", "BoltzTraP2, band interpolation and Boltzmann transport (8 atoms, 4 bands, 567 irreducible k-points): 6 s on 4 vCPUs (AMD EPYC).", "Together these used 20 vCPU-minutes."]}}